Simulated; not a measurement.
{"formula": "NiFeCr4S8", "space_group": "F-43m", "property": "lattice thermal conductivity", "of": {"temperature_K": 300}, "method": {"name": "harmonic phonons by finite displacements in r²SCAN", "program": "The DFT code for the forces and phonopy 4.13 for the interpolation, with our own scripts for the force constants and sums"}, "notes": ["Its magnetic state has less symmetry than its space group, as has any distortion that comes with it, which can split modes, and where it makes two kinds of one named point, the softer is listed.", "The electrons are smeared by 0.15 eV, which weakens any anomaly that comes from the Fermi surface.", "The k-points can move a metal's low modes far: in our tests a denser mesh raised one by half in one metal, and made a large imaginary one real in another.", "r²SCAN can invent an imaginary mode in a magnetic metal: in our test it gave a stable ferromagnet (hcp Co) a large one, in two programs.", "The remaining notes are on the crystal's structure and ground state.", "r²SCAN can give a metal moments that are too large, or that the real one lacks, and can choose the wrong order."], "caution": "Some of these results are doubtful; see the notes after them.", "values": {"conductivity_W_per_m_K": null}, "structure": {"cell": {"a": 9.885}, "sites": [["Ni", "4a", 0, 0, 0], ["Fe", "4c", 0.25, 0.25, 0.25], ["Cr", "16e", 0.6267, 0.6267, 0.6267], ["S", "16e", 0.3827, 0.3827, 0.3827], ["S", "16e", 0.8682, 0.8682, 0.8682]], "relaxed_in": "r²SCAN", "starting_structure": "a calculated one from the Materials Project"}, "ground_state": {"method": "r²SCAN", "program": "dft", "energy_above_hull_meV_per_atom": 0, "magnetic_order": "ferrimagnetic"}, "notes_on_the_results": {"notes": ["No conductivity was calculated, since the Boltzmann equation needs every phonon to be real.", "Harmonic force constants are symmetric, but those from this crystal's frozen waves depart from that by up to 5.2 eV/Å², where under 0.01 is usual. So the waves' forces are unsound, perhaps because the electrons didn't keep one state as the atoms moved, and they don't show whether the crystal would distort. None of the spectrum's numbers counts as a value.", "The imaginary modes weren't calculated again with more k-points, although too few can make one where the bands are steep.", "There are imaginary modes at 4 of the 4 wavevectors that were calculated. The lowest calculated mode is 572i cm⁻¹ at Γ. It has 62% of its kinetic energy on S, 26% on Ni and 12% on Cr.", "The remaining notes are on the crystal's structure and ground state.", "A distortion to a lower symmetry strains the crystal by up to 2.0% and shifts atoms by up to 0.07 Å, which is averaged out in the structure that is given.", "The ground state's bands, in r²SCAN, touch or overlap only slightly, and that functional can close a real gap."], "on_the_method": {"known_error": "This calculation's forces are unsound, so the errors that the method had in our tests don't apply to it."}}, "run_times": {"this_property": ["r²SCAN single point (14 atoms, 6×6×6 k-mesh, spin-polarised): 58 s on 4 vCPUs (AMD EPYC).", "r²SCAN single point, 59 runs (spin-polarised): from 58 s (14 atoms, 6×6×6 k-mesh) to 5.9 min (28 atoms, 108 k-points) on 16 vCPUs (AMD EPYC), summing to 2.9 h.", "phonopy, phonon spectrum and thermal properties from given force constants (14 atoms): 2 s on 4 vCPUs (AMD EPYC).", "phonopy, phonon density of states from given force constants (14 atoms): 2 s on 4 vCPUs (AMD EPYC).", "Together these used 46 vCPU-hours."]}}